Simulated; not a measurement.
{"formula": "YVO4", "space_group": "I4_1/a", "property": "point defect", "of": {"defect": "V on Y's site"}, "method": {"name": "HSE06 supercell at one k-point, with the atoms held where r²SCAN left them after a search in PBEsol, and corrected for its size", "program": "VASP 6.6.1, with our DFT code for the band gap and the permittivities, and pydefect 0.10.1 for the correction", "known_error": "This sort of defect wasn't checked systematically, but donors' levels deeper than 0.1 eV were 0.3 eV from measured ones on average, and anion vacancies' 0.5 eV."}, "notes": ["Charges from +2 to −4 were calculated, in a supercell of 60 atoms whose images lie 9.7 Å apart. There, at one mean-value k-point, away from Γ, VASP relaxed 36 defect structures with PBEsol, and then, with r²SCAN, the best at each charge that the defect held. A relaxation stops, often at its first step in the second functional, once it is predicted to gain under 4 meV more in the first or 8 meV in the second, and that gain is counted. One that runs out of steps may have up to 50 meV left. The size correction (after Kumagai and Oba) uses a static permittivity of 12.0 to 17.4 by axis.", "Where V has a partly filled d or f shell, its levels are less sure, since its structures and spins are r²SCAN's, and a hybrid too can misplace such a shell.", "In such a compound of V, HSE06's gap may be too wide as well as too narrow, and the levels' depths err with it.", "The remaining notes are on the crystal's structure and ground state.", "A real form can lie above another if it is made at high pressure or temperature. DFT can also misrank two forms, as r²SCAN puts rutile above anatase, and hcp Co above bcc.", "In our tests on thirteen oxides of pentavalent V, the gap in r²SCAN was from 13% narrower than the measured one to 30% wider, and more often wider."], "caution": "Some of these results are doubtful; see the notes after them.", "values": {"host_band_gap_eV": 4.4, "stable_charges": [2, 1, 0, -1], "transition_levels": [{"charges": "+2/+1", "above_valence_band_eV": 1.32, "below_conduction_band_eV": 3.08}, {"charges": "+1/0", "above_valence_band_eV": 1.85, "below_conduction_band_eV": 2.55}, {"charges": "0/-1", "above_valence_band_eV": 3.2, "below_conduction_band_eV": 1.2}]}, "structure": {"origin_choice": 2, "cell": {"a": 5.028, "c": 11.203}, "sites": [["Y", "4a", 0, 0.25, 0.125], ["V", "4b", 0, 0.25, 0.625], ["O", "16f", 0.1446, 0.0034, 0.2946]], "relaxed_in": "r²SCAN", "starting_structure": "a calculated one from the Materials Project"}, "ground_state": {"method": "r²SCAN", "program": "our DFT code", "energy_above_hull_meV_per_atom": 24, "magnetic_order": "none"}, "notes_on_the_results": {"notes": ["VASP then ran HSE06 on four of the defect's structures and on the perfect cell, with the atoms held. Those are the states that were stable in r²SCAN or might become so, and the hybrid hasn't tested any other charge. The valence-band top is the perfect cell's highest level, moved by r²SCAN's step from its k-point to the true top, and the gap of 4.4 eV is HSE06's by our DFT code.", "As the Fermi level rises through the gap, the defect's charge goes from +2 to +1, then 0, then −1. (+2/+1) lies 1.32 eV above the valence-band top and 3.08 eV below the conduction-band bottom. (+1/0) lies 1.85 eV above the valence-band top and 2.55 eV below the conduction-band bottom. (0/−1) lies 3.20 eV above the valence-band top and 1.20 eV below the conduction-band bottom.", "Counting from the valence-band top, the study from r²SCAN's energies, in the same gap, has (+2/+1) at 1.90 eV; (+1/0) at 2.18 eV; (0/−1) at 3.12 eV.", "At a charge of +2, it has 4 O at 1.79 Å, where Y had 8 O at 2.35 to 2.38 Å (of which 4 O are now 2.69 to 2.83 Å away). At a charge of +1, with one unpaired electron and 85% of the atoms' spin on one V, it has 5 O at 1.83 to 2.24 Å, where Y had 8 O at 2.35 to 2.38 Å (of which 3 O are now 2.77 to 3.15 Å away), and lies 0.6 Å off the site. At a charge of 0, with two unpaired electrons and 93% of the atoms' spin on one V, it has 8 O at 1.99 to 2.54 Å, where Y had 8 O at 2.35 to 2.38 Å. At a charge of −1, with three unpaired electrons and 82% of the atoms' spin on one V, it has 6 O at 2.03 to 2.51 Å, where Y had 8 O at 2.35 to 2.38 Å (of which 2 O are now 2.89 Å away), and lies 0.4 Å off the site.", "At a charge of +2, HSE06 leaves a force of 0.9 eV/Å, net of any in the perfect cell, on an atom, so that state might gain up to some tenths of an eV by relaxing.", "Places off the site weren't searched at a charge of +2, and so small an ion may lie lower at one. Only the nearest neighbours are listed, so longer bonds may be left out.", "The remaining notes are on the crystal's structure and ground state.", "The crystal lies 24 meV per atom above another structure of this formula, a measured one (COD 9009764) in space group I4_1/amd."]}, "run_times": {"this_property": ["Our DFT code, r²SCAN single point (12 atoms, 75 k-points): 4 s on 4 vCPUs (Intel Xeon 6975P-C).", "Our DFT code, HSE06 single point with band energies (12 atoms, 32 k-points, bands at 2 k-points): 19 s on 16 vCPUs (Intel Xeon).", "Our DFT code, r²SCAN single point with band energies (12 atoms, 128 k-points, bands at 4 k-points): 6 s on 4 vCPUs (AMD EPYC).", "Our DFT code, r²SCAN DFPT Γ-point phonons, permittivity and Born charges with their ground state (12 atoms, 75 k-points, further k-points of its own for the field's response): 27 s on 4 vCPUs (Intel Xeon 6975P-C).", "pydefect, finite-size charge corrections, 37 runs: 2 to 3 s each on 4 vCPUs (AMD EPYC), summing to 81 s.", "Its runs, timed or not, include those on the perfect crystal, and the semilocal search for the defect's structures."]}}